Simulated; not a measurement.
{"formula": "BaRhSbF", "space_group": "P4/nmm", "property": "magnetic ground state among collinear orders", "method": {"name": "r²SCAN", "program": "dft", "known_error": "On metals with no moment on V to Ni or in an f shell in our tests, it told rightly whether a magnet has a net moment or is an antiferromagnet in 4 of 7, gave moments to 7 of 18 that have no magnetic order, and made weak magnets' moments several times too large. Its competing phases and elements may have used any of our builds. Put on one zero, their energies agreed within 0.13 meV per atom in nine of ten, but about one magnetic run in fifty ended in another state."}, "notes": ["The moments are spins alone, and a site's is that within a sphere whose radius is about 0.4 of its atom's shortest bond.", "The values with spin–orbit coupling rest on a further run, with no atom moved and the spins started along c. All the others leave it out.", "The polarisation is averaged over about 0.1 eV."], "caution": "Some of these results are doubtful; see the notes after them.", "structure": {"origin_choice": 2, "cell": {"a": 4.431, "c": 9.348}, "sites": [["Ba", "2c", 0.25, 0.25, 0.3435], ["Rh", "2a", 0.75, 0.25, 0], ["Sb", "2c", 0.25, 0.25, 0.8543], ["F", "2b", 0.75, 0.25, 0.5]], "relaxed_in": "r²SCAN", "starting_structure": "a calculated one from the Alexandria database"}, "values": {"magnetic_order": "ferromagnetic", "kind_of_order_is_decided_in_this_method": false, "net_moment_μB_per_formula_unit": 0.32, "magnetisation_T": 0.04, "site_moments_μB": {"Rh": 0.29}, "spin_polarisation_at_fermi_level_percent": 10, "with_spin_orbit": {"sizes_of_spin_moments_μB": {"Rh": 0.34}, "net_spin_moment_μB_per_formula_unit": 0.42}, "without_it_on_the_same_k_points": {"sizes_of_spin_moments_μB": {"Rh": 0.34}, "net_spin_moment_μB_per_formula_unit": 0.42}, "list_of_orders": [{"order": "parallel spins", "energy_meV_per_magnetic_atom": 0}, {"order": "spins opposed in all of the Rh–Rh pairs at 9.32 Å", "energy_meV_per_magnetic_atom": 0.2}, {"order": "no moments", "energy_meV_per_magnetic_atom": 5.4}]}, "ground_state": {"method": "r²SCAN", "program": "dft", "energy_above_hull_meV_per_atom": 1}, "notes_on_the_results": {"notes": ["By their coarse meshes of k-points, the list's energies can be several meV off.", "The magnetic order is undecided, since the lowest states are too close to rank with confidence. One of them has opposed spins and no net moment, and the values are for another. DFT often gives a metal weak moments that the real one lacks, so this one's may not be real.", "This is the lowest state found from ten collinear starts. The list's distances and energies, per Rh, are from rougher runs with fewer k-points, on the structure relaxed from parallel spins. With the two compared states relaxed and with the full k-points, the best other state lies within 0.1 meV per Rh of it."]}}